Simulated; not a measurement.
{"formula": "C4H14Cl2N2OV", "space_group": "C2/c", "property": "effective masses", "method": {"name": "r²SCAN+rVV10 without spin–orbit coupling or phonons, as the bare bands' conductivity masses, averaged over each edge's carriers at 300 K", "program": "The DFT code and BoltzTraP2 26.3.1"}, "notes": ["A carrier's mass is the harmonic mean over directions.", "The distance to the next band is the least at one k-point, among the states within 0.1 eV of the edge.", "A density-of-states mass is that of one band with both spins which would hold as many carriers.", "The moments are held in their order, which a real crystal may have lost at 300 K. Another order, even of nearly the same energy, can halve or double a heavy mass.", "Values are capped at 50 mₑ. A heavier mass is only rough, and the interpolation's noise can make it far too light.", "Coordinates of k are in the reciprocal axes of the conventional cell.", "The remaining notes are on the crystal's structure and ground state.", "Without a U, the gap in r²SCAN+rVV10 of a compound with moments on an open d shell can be several times too narrow.", "r²SCAN+rVV10 can choose the wrong magnetic order, or give one to a crystal that really has none."], "caution": "Some of these results are doubtful; see the notes after them.", "values": {"electron_mass_mₑ": 24, "electron_masses_by_direction_mₑ": {"along c": 8.5, "normal to the bc plane": "over 50", "along b": "over 50"}, "electron_density_of_states_mass_mₑ": 8.9, "effective_density_of_conduction_states_at_300_K_per_cm3": 6.6e+20, "conduction_bottom_at": "Γ", "distance_to_the_next_conduction_band_of_its_spin_eV": 0.0, "distance_to_the_conduction_bottom_of_the_other_spin_eV": 0.47, "hole_mass_mₑ": 11, "hole_masses_by_direction_mₑ": {"along c": 4.1, "normal to the bc plane": 26, "along b": "over 50"}, "hole_density_of_states_mass_mₑ": 9.0, "effective_density_of_valence_states_at_300_K_per_cm3": 6.8e+20, "valence_top_at": "zone-boundary point k = (0.5, 0.5, −0.5)", "distance_to_the_next_valence_band_of_its_spin_eV": 0.0, "distance_to_the_valence_top_of_the_other_spin_eV": 1.88}, "structure": {"cell": {"a": 16.529, "b": 9.438, "c": 6.486, "beta": 113}, "sites": [["N", "8f", 0.097, 0.2094, 0.1127], ["H", "8f", 0.0648, 0.4226, 0.0218], ["H", "8f", 0.0649, 0.1786, 0.9498], ["H", "8f", 0.1541, 0.0072, 0.1941], ["H", "8f", 0.1527, 0.3965, 0.2853], ["H", "8f", 0.1695, 0.3702, 0.0328], ["H", "8f", 0.2196, 0.1345, 0.1254], ["H", "8f", 0.2093, 0.144, 0.3871], ["V", "4e", 0, 0.172, 0.25], ["C", "8f", 0.1227, 0.359, 0.1131], ["C", "8f", 0.1749, 0.1175, 0.2107], ["O", "4e", 0, 0.0041, 0.25], ["Cl", "8f", 0.0973, 0.2656, 0.5818]], "relaxed_in": "r²SCAN+rVV10", "starting_structure": "a measured one from the Crystallography Open Database"}, "ground_state": {"method": "r²SCAN+rVV10", "program": "dft", "energy_above_hull_meV_per_atom": 117, "magnetic_order": "ferromagnetic", "kind_of_order_is_decided_in_this_method": false}, "notes_on_the_results": {"notes": ["Electrons, whose edge lies at Γ: 8.48 mₑ along c, 310 normal to the bc plane and 460 along b, with a harmonic mean of 24.3. Their density-of-states mass, that of one band with both spins which would hold as many carriers as all their valleys do, is 8.87 mₑ. At the edge's own wavevector, the next band of its spin lies 0.13 eV higher. Among the states within 0.1 eV of the edge, that vertical distance falls to zero. The other spin's edge lies about 0.47 eV higher.", "Holes, whose edge lies at the zone-boundary point k = (0.5, 0.5, −0.5): 4.10 mₑ along c, 25.8 normal to the bc plane and 1700 along b, with a harmonic mean of 10.6. Their density-of-states mass, that of one band with both spins which would hold as many carriers as all their valleys do, is 9.00 mₑ. At the edge's own wavevector, the next band of its spin lies 0.04 eV lower. Among the states within 0.1 eV of the edge, that vertical distance falls to zero. The other spin's edge lies about 1.88 eV lower.", "The gap of these bands, 2.21 eV, is well under HSE06's, 4.28, but HSE06 can overstate the gaps of such compounds, so either may be the nearer.", "The remaining notes are on the crystal's structure and ground state.", "Its volume ends 5% smaller than in the measured structure from which it began. The calculation leaves out thermal and zero-point expansion.", "The magnetic order is undecided, since the lowest states are too close to rank with confidence.", "The gap depends on the order: in r²SCAN+rVV10 and on the same k-points, another state, with opposed spins and no net moment, has a gap that is 0.12 eV wider."], "on_the_method": {"known_error": "We have no test on magnets or on crystals of molecules or on bands as narrow as its electrons' and holes', whose masses depend strongly on the functional, and whose real carriers often hop as small polarons."}}, "run_times": {"this_property": ["r²SCAN+rVV10 single point with band energies, 5 runs (48 atoms, 96 k-points, spin-polarised): from 18 s (bands at 1 k-point) to 91 s (bands at 219 k-points) on 16 vCPUs, summing to 4.7 min.", "BoltzTraP2, band interpolation and Boltzmann transport (48 atoms, 7 bands, 216 irreducible k-points): 3 s on 4 vCPUs (AMD EPYC).", "Together these used 76 vCPU-minutes."]}}